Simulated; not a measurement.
{"series": "added F, on bare 4H-SiC(11-20)", "what_changes": "the coverage", "about": "These values are gathered from the members' own records, and the series may have further members that aren't given here. A pair of members is compared in the methods that have both. The methods disagree on it if two put it in opposite orders, each by more than any stated margin, and it's otherwise too close to tell if one is within that margin. Signs are counted likewise. A percentage is null where the mean size is within the margin. Agreement between methods doesn't show that they're right.", "quantities": [{"quantity": "the mean energy of 1/2 F₂(g) → F(surface), in eV", "methods_and_checks": ["r²SCAN+rVV10, on the lowest structures that a search on learned potentials and DFT's relaxations found. A mean or a change counts from the starting surface. RPBE, rev-vdW-DF2 and HSE06 are single points on the r²SCAN+rVV10 structures and lattice, and of those only rev-vdW-DF2 has dispersion. The cell keeps the untreated lattice, so a modified layer can be strained. Energies have no zero-point, thermal or spin–orbit terms, and none is a barrier. Against measurements, r²SCAN+rVV10 overbound atoms on metals by a mean 12% of their bonds (28% for halogens), where RPBE erred by 5%, and its shifts of levels were off by 38%. Both missed our marks. No binding energy was checked on a semiconductor."], "members": [{"member": "1.9 per nm², or 1 for each (1×1) cell of the unreconstructed face", "note": "The added atoms lie on the surface, and break none of its back bonds.", "r²SCAN+rVV10": -4.78, "RPBE": -4.13, "rev-vdW-DF2": -4.4, "HSE06": -4.53}, {"member": "3.7 per nm², or 2 for each (1×1) cell of the unreconstructed face", "note": "The added atoms lie on the surface, and break none of its back bonds.", "r²SCAN+rVV10": -4.77, "RPBE": -4.11, "rev-vdW-DF2": -4.39, "HSE06": -4.51}, {"member": "7.5 per nm², or 4 for each (1×1) cell of the unreconstructed face", "note": "The added atoms lie on the surface, and break none of its back bonds.", "r²SCAN+rVV10": -4.74, "RPBE": -4.07, "rev-vdW-DF2": -4.32, "HSE06": -4.5}, {"member": "11.2 per nm², or 6 for each (1×1) cell of the unreconstructed face", "note": "Back bonds broken in the cell: 9. Added atoms that lie beneath a neighbour: 0. Atoms other than H, N, O, S and halogens that lie over 1.2 Å from the starting places that they best match: 2 C (up to 2.5 Å) and 2 Si (up to 4.5 Å; 1 lifted by over 1.5 Å, and at most 2.0). New bonds among the surface's own atoms: 4 C–C, 1 Si–Si and 3 C–Si.", "r²SCAN+rVV10": -4.61, "RPBE": -4.08, "rev-vdW-DF2": -4.37, "HSE06": -4.44}, {"member": "14.9 per nm², or 8 for each (1×1) cell of the unreconstructed face", "note": "Back bonds broken in the cell: 10. Added atoms that lie beneath a neighbour: 0. Atoms other than H, N, O, S and halogens that lie over 1.2 Å from the starting places that they best match: 2 C (up to 2.5 Å) and 2 Si (up to 3.3 Å; 2 lifted by over 1.5 Å, and at most 1.9). New bonds among the surface's own atoms: 4 C–C and 2 C–Si.", "r²SCAN+rVV10": -4.47, "RPBE": -3.88, "rev-vdW-DF2": -4.21, "HSE06": -4.28}, {"member": "18.6 per nm², or 10 for each (1×1) cell of the unreconstructed face", "note": "Back bonds broken in the cell: 16. Added atoms that lie beneath a neighbour: 0. Atoms other than H, N, O, S and halogens that lie over 1.2 Å from the starting places that they best match: 4 C (up to 3.0 Å) and 4 Si (up to 2.9 Å; 2 lifted by over 1.5 Å, and at most 2.6). With so many moved, another matching of the atoms could give far fewer broken and new bonds. New bonds among the surface's own atoms: 6 C–Si and 6 C–C.", "r²SCAN+rVV10": -4.25, "RPBE": -3.73, "rev-vdW-DF2": -4.01, "HSE06": -4.09}, {"member": "22.4 per nm², or 12 for each (1×1) cell of the unreconstructed face", "note": "Back bonds broken in the cell: 18. Added atoms that lie beneath a neighbour: 0. Atoms other than H, N, O, S and halogens that lie over 1.2 Å from the starting places that they best match: 6 C (up to 4.5 Å) and 4 Si (up to 3.8 Å; 4 lifted by over 1.5 Å, and at most 3.0). With so many moved, another matching of the atoms could give far fewer broken and new bonds. New bonds among the surface's own atoms: 8 C–C.", "r²SCAN+rVV10": -4.22, "RPBE": -3.69, "rev-vdW-DF2": -3.98, "HSE06": -4.05}, {"member": "29.8 per nm², or 16 for each (1×1) cell of the unreconstructed face", "note": "Back bonds broken in the cell: 28. Added atoms that lie beneath a neighbour: 4. Atoms other than H, N, O, S and halogens that lie over 1.2 Å from the starting places that they best match: 8 C (up to 2.8 Å) and 8 Si (up to 3.1 Å; 8 lifted by over 1.5 Å, and at most 2.9). With so many moved, another matching of the atoms could give far fewer broken and new bonds. New bonds among the surface's own atoms: 8 C–C and 4 C–Si.", "r²SCAN+rVV10": -4.05, "RPBE": -3.5, "rev-vdW-DF2": -3.8, "HSE06": -3.85}], "agreement": {"margin": 0.03, "all methods": {"on_each_member's_sign": {"agree": 8, "disagree": 0}, "on_each_pair's_order": {"agree": 21, "disagree": 1, "too_close_to_tell": 6}}, "RPBE against r²SCAN+rVV10": {"on_each_member's_sign": {"agree": 8, "disagree": 0}, "on_each_pair's_order": {"agree": 23, "disagree": 0, "too_close_to_tell": 5}, "mean_difference": 0.587, "mean_absolute_difference_as_percent_of_the_mean_size": 13.1, "mean_absolute_difference_in_changes_between_members_as_percent_of_their_mean_size": 22.2}, "rev-vdW-DF2 against r²SCAN+rVV10": {"on_each_member's_sign": {"agree": 8, "disagree": 0}, "on_each_pair's_order": {"agree": 22, "disagree": 1, "too_close_to_tell": 5}, "mean_difference": 0.301, "mean_absolute_difference_as_percent_of_the_mean_size": 6.7, "mean_absolute_difference_in_changes_between_members_as_percent_of_their_mean_size": 25.2}, "HSE06 against r²SCAN+rVV10": {"on_each_member's_sign": {"agree": 8, "disagree": 0}, "on_each_pair's_order": {"agree": 24, "disagree": 0, "too_close_to_tell": 4}, "mean_difference": 0.205, "mean_absolute_difference_as_percent_of_the_mean_size": 4.6, "mean_absolute_difference_in_changes_between_members_as_percent_of_their_mean_size": 13.9}}}, {"quantity": "the rise of the vacuum level over the slab's inside, in eV", "methods_and_checks": [{"for": ["1.9 per nm², or 1 for each (1×1) cell of the unreconstructed face", "3.7 per nm², or 2 for each (1×1) cell of the unreconstructed face", "7.5 per nm², or 4 for each (1×1) cell of the unreconstructed face"], "about": "r²SCAN+rVV10, on the lowest structures that a search on learned potentials and DFT's relaxations found. A mean or a change counts from the starting surface. RPBE, rev-vdW-DF2 and HSE06 are single points on the r²SCAN+rVV10 structures and lattice, and of those only rev-vdW-DF2 has dispersion. The cell keeps the untreated lattice, so a modified layer can be strained. Energies have no zero-point, thermal or spin–orbit terms, and none is a barrier. Against measurements, r²SCAN+rVV10 overbound atoms on metals by a mean 12% of their bonds (28% for halogens), where RPBE erred by 5%, and its shifts of levels were off by 38%. Both missed our marks. No binding energy was checked on a semiconductor."}, {"for": ["11.2 per nm², or 6 for each (1×1) cell of the unreconstructed face", "14.9 per nm², or 8 for each (1×1) cell of the unreconstructed face", "18.6 per nm², or 10 for each (1×1) cell of the unreconstructed face", "22.4 per nm², or 12 for each (1×1) cell of the unreconstructed face", "29.8 per nm², or 16 for each (1×1) cell of the unreconstructed face"], "about": "r²SCAN+rVV10, on the lowest structures that a search on learned potentials and DFT's relaxations found. A mean or a change counts from the starting surface. RPBE, rev-vdW-DF2 and HSE06 are single points on the r²SCAN+rVV10 structures and lattice, and of those only rev-vdW-DF2 has dispersion. The cell keeps the untreated lattice, so a modified layer can be strained. Energies have no zero-point, thermal or spin–orbit terms, and none is a barrier. Against measurements, r²SCAN+rVV10 overbound atoms on metals by a mean 12% of their bonds (28% for halogens), where RPBE erred by 5%, and its shifts of levels were off by 38%. Both missed our marks. No binding energy was checked on a semiconductor. A rebuilt layer's shift of levels depends on the structure that its search ended in, which all the methods share. In 76 such layers a second search moved it by a mean 22% (0.24 eV) in r²SCAN+rVV10, and by up to 2 eV, with a change of sign. It moved 78 plain overlayers' shifts by a mean 4%, and seven of those by 0.05 to 0.5 eV."}], "members": [{"member": "1.9 per nm², or 1 for each (1×1) cell of the unreconstructed face", "r²SCAN+rVV10": 0.28, "RPBE": 0.35, "rev-vdW-DF2": 0.35, "HSE06": 0.28}, {"member": "3.7 per nm², or 2 for each (1×1) cell of the unreconstructed face", "r²SCAN+rVV10": 0.55, "RPBE": 0.66, "rev-vdW-DF2": 0.67, "HSE06": 0.55}, {"member": "7.5 per nm², or 4 for each (1×1) cell of the unreconstructed face", "r²SCAN+rVV10": 1.04, "RPBE": 1.17, "rev-vdW-DF2": 1.18, "HSE06": 1.11}, {"member": "11.2 per nm², or 6 for each (1×1) cell of the unreconstructed face", "r²SCAN+rVV10": 1.37, "RPBE": 1.33, "rev-vdW-DF2": 1.3, "HSE06": 1.54}, {"member": "14.9 per nm², or 8 for each (1×1) cell of the unreconstructed face", "r²SCAN+rVV10": 1.98, "RPBE": 1.91, "rev-vdW-DF2": 1.88, "HSE06": 2.18}, {"member": "18.6 per nm², or 10 for each (1×1) cell of the unreconstructed face", "r²SCAN+rVV10": 1.58, "RPBE": 1.54, "rev-vdW-DF2": 1.51, "HSE06": 1.78}, {"member": "22.4 per nm², or 12 for each (1×1) cell of the unreconstructed face", "r²SCAN+rVV10": 1.56, "RPBE": 1.53, "rev-vdW-DF2": 1.5, "HSE06": 1.78}, {"member": "29.8 per nm², or 16 for each (1×1) cell of the unreconstructed face", "r²SCAN+rVV10": 0.97, "RPBE": 0.96, "rev-vdW-DF2": 0.95, "HSE06": 1.13}], "agreement": {"margin": 0.03, "all methods": {"on_each_member's_sign": {"agree": 8, "disagree": 0}, "on_each_pair's_order": {"agree": 26, "disagree": 0, "too_close_to_tell": 2}}, "RPBE against r²SCAN+rVV10": {"on_each_member's_sign": {"agree": 8, "disagree": 0}, "on_each_pair's_order": {"agree": 27, "disagree": 0, "too_close_to_tell": 1}, "mean_difference": 0.015, "mean_absolute_difference_as_percent_of_the_mean_size": 5.4, "mean_absolute_difference_in_changes_between_members_as_percent_of_their_mean_size": 13.1}, "rev-vdW-DF2 against r²SCAN+rVV10": {"on_each_member's_sign": {"agree": 8, "disagree": 0}, "on_each_pair's_order": {"agree": 27, "disagree": 0, "too_close_to_tell": 1}, "mean_difference": 0.00125, "mean_absolute_difference_as_percent_of_the_mean_size": 7.0, "mean_absolute_difference_in_changes_between_members_as_percent_of_their_mean_size": 16.1}, "HSE06 against r²SCAN+rVV10": {"on_each_member's_sign": {"agree": 8, "disagree": 0}, "on_each_pair's_order": {"agree": 26, "disagree": 0, "too_close_to_tell": 2}, "mean_difference": 0.128, "mean_absolute_difference_as_percent_of_the_mean_size": 10.9, "mean_absolute_difference_in_changes_between_members_as_percent_of_their_mean_size": 15.4}}}, {"quantity": "the energy to take off SiF(g), in eV", "methods_and_checks": ["r²SCAN+rVV10. Each value is one local removal from the lowest structure that a search found, with ligands from within 5 Å. What stays behind was only relaxed, so a value is an upper bound, and can jump by several eV between members with the atom that was within reach and how well its hole heals. All the methods share those structures, so their agreement doesn't make such a jump a trend in etching. None has been checked against a measurement. RPBE, rev-vdW-DF2 and HSE06 are single points on the r²SCAN+rVV10 structures and lattice, and of those only rev-vdW-DF2 has dispersion. The cell keeps the untreated lattice, so a modified layer can be strained. Energies have no zero-point, thermal or spin–orbit terms, and none is a barrier."], "members": [{"member": "1.9 per nm², or 1 for each (1×1) cell of the unreconstructed face", "note": "Bonds cut: 3 C–Si. It had 1 of its 1 ligand already.", "r²SCAN+rVV10": 6.27, "RPBE": 4.68, "rev-vdW-DF2": 5.31, "HSE06": 5.81}, {"member": "3.7 per nm², or 2 for each (1×1) cell of the unreconstructed face", "note": "Bonds cut: 3 C–Si and 1 Si–F. It had none of its 1 ligand, and took 1 from other atoms.", "r²SCAN+rVV10": 5.56, "RPBE": 3.73, "rev-vdW-DF2": 4.44, "HSE06": 4.92}, {"member": "7.5 per nm², or 4 for each (1×1) cell of the unreconstructed face", "note": "Bonds cut: 3 C–Si. It had 1 of its 1 ligand already.", "r²SCAN+rVV10": 5.19, "RPBE": 3.25, "rev-vdW-DF2": 3.97, "HSE06": 4.52}], "agreement": {"margin": 0.03, "all methods": {"on_each_member's_sign": {"agree": 3, "disagree": 0}, "on_each_pair's_order": {"agree": 3, "disagree": 0}}, "RPBE against r²SCAN+rVV10": {"on_each_member's_sign": {"agree": 3, "disagree": 0}, "on_each_pair's_order": {"agree": 3, "disagree": 0}, "mean_difference": -1.79, "mean_absolute_difference_as_percent_of_the_mean_size": 31.5, "mean_absolute_difference_in_changes_between_members_as_percent_of_their_mean_size": 32.4}, "rev-vdW-DF2 against r²SCAN+rVV10": {"on_each_member's_sign": {"agree": 3, "disagree": 0}, "on_each_pair's_order": {"agree": 3, "disagree": 0}, "mean_difference": -1.1, "mean_absolute_difference_as_percent_of_the_mean_size": 19.4, "mean_absolute_difference_in_changes_between_members_as_percent_of_their_mean_size": 24.1}, "HSE06 against r²SCAN+rVV10": {"on_each_member's_sign": {"agree": 3, "disagree": 0}, "on_each_pair's_order": {"agree": 3, "disagree": 0}, "mean_difference": -0.59, "mean_absolute_difference_as_percent_of_the_mean_size": 10.4, "mean_absolute_difference_in_changes_between_members_as_percent_of_their_mean_size": 19.4}}}, {"quantity": "the energy to take off SiF₄(g), in eV", "methods_and_checks": ["r²SCAN+rVV10. Each value is one local removal from the lowest structure that a search found, with ligands from within 5 Å. What stays behind was only relaxed, so a value is an upper bound, and can jump by several eV between members with the atom that was within reach and how well its hole heals. All the methods share those structures, so their agreement doesn't make such a jump a trend in etching. None has been checked against a measurement. RPBE, rev-vdW-DF2 and HSE06 are single points on the r²SCAN+rVV10 structures and lattice, and of those only rev-vdW-DF2 has dispersion. The cell keeps the untreated lattice, so a modified layer can be strained. Energies have no zero-point, thermal or spin–orbit terms, and none is a barrier."], "members": [{"member": "7.5 per nm², or 4 for each (1×1) cell of the unreconstructed face", "note": "Bonds cut: 3 Si–F and 3 C–Si. It had 1 of its 4 ligands, and took 3 from other atoms.", "r²SCAN+rVV10": 4.05, "RPBE": 1.77, "rev-vdW-DF2": 2.51, "HSE06": 3.1}, {"member": "11.2 per nm², or 6 for each (1×1) cell of the unreconstructed face", "note": "Bonds cut: 1 C–Si and 1 Si–F. It had 3 of its 4 ligands, and took 1 from other atoms.", "r²SCAN+rVV10": 3.33, "RPBE": 2.11, "rev-vdW-DF2": 2.98, "HSE06": 2.82}, {"member": "14.9 per nm², or 8 for each (1×1) cell of the unreconstructed face", "note": "Bonds cut: 1 C–Si and 3 Si–F. It had 3 of its 4 ligands, but by the net change it left 1 of those behind, and took 2 from other atoms.", "r²SCAN+rVV10": 2.0, "RPBE": 0.01, "rev-vdW-DF2": 1.48, "HSE06": 1.17}, {"member": "18.6 per nm², or 10 for each (1×1) cell of the unreconstructed face", "note": "Bonds cut: 1 C–Si and 1 Si–F. It had 3 of its 4 ligands, and took 1 from other atoms.", "r²SCAN+rVV10": 1.16, "RPBE": 0.07, "rev-vdW-DF2": 1.01, "HSE06": 0.57}, {"member": "22.4 per nm², or 12 for each (1×1) cell of the unreconstructed face", "note": "Bonds cut: 1 C–Si and 1 Si–F. It had 3 of its 4 ligands, and took 1 from other atoms.", "r²SCAN+rVV10": 2.51, "RPBE": 1.18, "rev-vdW-DF2": 2.18, "HSE06": 1.91}, {"member": "29.8 per nm², or 16 for each (1×1) cell of the unreconstructed face", "note": "Bonds cut: 1 C–Si and 3 Si–F. It had 3 of its 4 ligands, but by the net change it left 1 of those behind, and took 2 from other atoms.", "r²SCAN+rVV10": -0.26, "RPBE": -2.58, "rev-vdW-DF2": -0.79, "HSE06": -1.56}], "agreement": {"margin": 0.03, "all methods": {"on_each_member's_sign": {"agree": 5, "disagree": 0, "too_close_to_tell": 1}, "on_each_pair's_order": {"agree": 13, "disagree": 2}}, "RPBE against r²SCAN+rVV10": {"on_each_member's_sign": {"agree": 5, "disagree": 0, "too_close_to_tell": 1}, "on_each_pair's_order": {"agree": 13, "disagree": 2}, "mean_difference": -1.71, "mean_absolute_difference_as_percent_of_the_mean_size": 76.9, "mean_absolute_difference_in_changes_between_members_as_percent_of_their_mean_size": 35.0}, "rev-vdW-DF2 against r²SCAN+rVV10": {"on_each_member's_sign": {"agree": 6, "disagree": 0}, "on_each_pair's_order": {"agree": 14, "disagree": 1}, "mean_difference": -0.57, "mean_absolute_difference_as_percent_of_the_mean_size": 25.7, "mean_absolute_difference_in_changes_between_members_as_percent_of_their_mean_size": 27.0}, "HSE06 against r²SCAN+rVV10": {"on_each_member's_sign": {"agree": 6, "disagree": 0}, "on_each_pair's_order": {"agree": 15, "disagree": 0}, "mean_difference": -0.797, "mean_absolute_difference_as_percent_of_the_mean_size": 35.9, "mean_absolute_difference_in_changes_between_members_as_percent_of_their_mean_size": 18.4}}}, {"quantity": "the energy to take off CF₄(g), in eV", "methods_and_checks": ["r²SCAN+rVV10. Each value is one local removal from the lowest structure that a search found, with ligands from within 5 Å. What stays behind was only relaxed, so a value is an upper bound, and can jump by several eV between members with the atom that was within reach and how well its hole heals. All the methods share those structures, so their agreement doesn't make such a jump a trend in etching. None has been checked against a measurement. RPBE, rev-vdW-DF2 and HSE06 are single points on the r²SCAN+rVV10 structures and lattice, and of those only rev-vdW-DF2 has dispersion. The cell keeps the untreated lattice, so a modified layer can be strained. Energies have no zero-point, thermal or spin–orbit terms, and none is a barrier."], "members": [{"member": "7.5 per nm², or 4 for each (1×1) cell of the unreconstructed face", "note": "Bonds cut: 4 Si–F and 3 C–Si. It had none of its 4 ligands, and took 4 from other atoms.", "r²SCAN+rVV10": 9.84, "RPBE": 7.37, "rev-vdW-DF2": 8.26, "HSE06": 8.75}, {"member": "11.2 per nm², or 6 for each (1×1) cell of the unreconstructed face", "note": "Bonds cut: 3 C–Si and 4 Si–F. It had none of its 4 ligands, and took 4 from other atoms.", "r²SCAN+rVV10": 9.86, "RPBE": 7.06, "rev-vdW-DF2": 8.66, "HSE06": 8.66}, {"member": "14.9 per nm², or 8 for each (1×1) cell of the unreconstructed face", "note": "Bonds cut: 2 C–C and 4 Si–F. It had none of its 4 ligands, and took 4 from other atoms.", "r²SCAN+rVV10": 6.83, "RPBE": 4.7, "rev-vdW-DF2": 6.27, "HSE06": 5.77}, {"member": "18.6 per nm², or 10 for each (1×1) cell of the unreconstructed face", "note": "Bonds cut: 2 C–C, 1 C–Si and 4 Si–F. It had none of its 4 ligands, and took 4 from other atoms.", "r²SCAN+rVV10": 6.84, "RPBE": 5.25, "rev-vdW-DF2": 6.27, "HSE06": 5.84}, {"member": "22.4 per nm², or 12 for each (1×1) cell of the unreconstructed face", "note": "Bonds cut: 4 Si–F, 3 C–Si and 1 C–C. It had none of its 4 ligands, and took 4 from other atoms.", "r²SCAN+rVV10": 8.8, "RPBE": 6.96, "rev-vdW-DF2": 8.02, "HSE06": 7.79}, {"member": "29.8 per nm², or 16 for each (1×1) cell of the unreconstructed face", "note": "Bonds cut: 4 Si–F, 1 C–C and 2 C–Si. It had none of its 4 ligands, and took 4 from other atoms. Its own record lists a doubt.", "r²SCAN+rVV10": 9.13, "RPBE": 6.35, "rev-vdW-DF2": 8.01, "HSE06": 7.82}], "agreement": {"margin": 0.03, "all methods": {"on_each_member's_sign": {"agree": 6, "disagree": 0}, "on_each_pair's_order": {"agree": 12, "disagree": 2, "too_close_to_tell": 1}}, "RPBE against r²SCAN+rVV10": {"on_each_member's_sign": {"agree": 6, "disagree": 0}, "on_each_pair's_order": {"agree": 12, "disagree": 1, "too_close_to_tell": 2}, "mean_difference": -2.27, "mean_absolute_difference_as_percent_of_the_mean_size": 26.5, "mean_absolute_difference_in_changes_between_members_as_percent_of_their_mean_size": 37.6}, "rev-vdW-DF2 against r²SCAN+rVV10": {"on_each_member's_sign": {"agree": 6, "disagree": 0}, "on_each_pair's_order": {"agree": 12, "disagree": 0, "too_close_to_tell": 3}, "mean_difference": -0.968, "mean_absolute_difference_as_percent_of_the_mean_size": 11.3, "mean_absolute_difference_in_changes_between_members_as_percent_of_their_mean_size": 29.9}, "HSE06 against r²SCAN+rVV10": {"on_each_member's_sign": {"agree": 6, "disagree": 0}, "on_each_pair's_order": {"agree": 12, "disagree": 0, "too_close_to_tell": 3}, "mean_difference": -1.11, "mean_absolute_difference_as_percent_of_the_mean_size": 13.0, "mean_absolute_difference_in_changes_between_members_as_percent_of_their_mean_size": 8.8}}}, {"quantity": "the energy to take off SiF₃(g), in eV", "methods_and_checks": ["r²SCAN+rVV10. Each value is one local removal from the lowest structure that a search found, with ligands from within 5 Å. What stays behind was only relaxed, so a value is an upper bound, and can jump by several eV between members with the atom that was within reach and how well its hole heals. All the methods share those structures, so their agreement doesn't make such a jump a trend in etching. None has been checked against a measurement. RPBE, rev-vdW-DF2 and HSE06 are single points on the r²SCAN+rVV10 structures and lattice, and of those only rev-vdW-DF2 has dispersion. The cell keeps the untreated lattice, so a modified layer can be strained. Energies have no zero-point, thermal or spin–orbit terms, and none is a barrier."], "members": [{"member": "11.2 per nm², or 6 for each (1×1) cell of the unreconstructed face", "note": "Bonds cut: 1 C–Si. It had 3 of its 3 ligands already.", "r²SCAN+rVV10": 3.98, "RPBE": 2.86, "rev-vdW-DF2": 3.79, "HSE06": 3.58}, {"member": "14.9 per nm², or 8 for each (1×1) cell of the unreconstructed face", "note": "Bonds cut: 1 C–Si. It had 3 of its 3 ligands already.", "r²SCAN+rVV10": 3.48, "RPBE": 2.2, "rev-vdW-DF2": 3.3, "HSE06": 2.98}, {"member": "18.6 per nm², or 10 for each (1×1) cell of the unreconstructed face", "note": "Bonds cut: 1 C–Si. It had 3 of its 3 ligands already.", "r²SCAN+rVV10": 3.43, "RPBE": 2.46, "rev-vdW-DF2": 3.33, "HSE06": 3.08}, {"member": "22.4 per nm², or 12 for each (1×1) cell of the unreconstructed face", "note": "Bonds cut: 1 C–Si. It had 3 of its 3 ligands already.", "r²SCAN+rVV10": 3.56, "RPBE": 2.24, "rev-vdW-DF2": 3.35, "HSE06": 3.01}, {"member": "29.8 per nm², or 16 for each (1×1) cell of the unreconstructed face", "note": "Bonds cut: 1 C–Si and 2 Si–F. It had 3 of its 3 ligands, but by the net change it left 1 of those behind, and took 1 from other atoms.", "r²SCAN+rVV10": 1.27, "RPBE": -0.71, "rev-vdW-DF2": 0.92, "HSE06": 0.3}], "agreement": {"margin": 0.03, "all methods": {"on_each_member's_sign": {"agree": 4, "disagree": 1}, "on_each_pair's_order": {"agree": 7, "disagree": 2, "too_close_to_tell": 1}}, "RPBE against r²SCAN+rVV10": {"on_each_member's_sign": {"agree": 4, "disagree": 1}, "on_each_pair's_order": {"agree": 8, "disagree": 2}, "mean_difference": -1.33, "mean_absolute_difference_as_percent_of_the_mean_size": 42.4, "mean_absolute_difference_in_changes_between_members_as_percent_of_their_mean_size": 40.0}, "rev-vdW-DF2 against r²SCAN+rVV10": {"on_each_member's_sign": {"agree": 5, "disagree": 0}, "on_each_pair's_order": {"agree": 8, "disagree": 0, "too_close_to_tell": 2}, "mean_difference": -0.206, "mean_absolute_difference_as_percent_of_the_mean_size": 6.6, "mean_absolute_difference_in_changes_between_members_as_percent_of_their_mean_size": 9.5}, "HSE06 against r²SCAN+rVV10": {"on_each_member's_sign": {"agree": 5, "disagree": 0}, "on_each_pair's_order": {"agree": 7, "disagree": 2, "too_close_to_tell": 1}, "mean_difference": -0.554, "mean_absolute_difference_as_percent_of_the_mean_size": 17.6, "mean_absolute_difference_in_changes_between_members_as_percent_of_their_mean_size": 25.0}}}]}